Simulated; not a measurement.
{"subject": "A step of wet etching: the Ge–Ge bond of GeH₂(OH)–GeH₃, attacked in water by water, helped by NH₃, with 3 further water molecules", "context": "The cluster is a free molecule that stands for one site of germanium, with no lattice to hold it. The etchant is met in ammonia and the SC-1 clean. Clusters and etchants are crossed systematically, so this needn't be a workable etch, and one step's rate isn't a film's etch rate.", "cluster_smiles": "[OH][GeH2:1][GeH3:2]", "etchant_smiles": "[OH2:3].N", "numbered_atoms": "1 is the centre, 2 leaves it, and 3 or an atom like it attacks. Protons on N, O, S and halogens are free to move, so the names are of the starting forms.", "total_charge": 0, "method": {"search": "A learned potential (OrbMol-v2), with a correction for the solvent that we fitted to DFT, searched at random for the complexes, intermediates and saddles, with protons passing directly or by way of the other molecules. It kept only paths on which the named etchant breaks the named bond, though a water may bind the centre too, and which leave the cluster's other bonds whole. So an attack by another of the molecules, on another bond or on a capping group may be faster. Most of that search ran on a quicker network that we taught to copy the potential, which then refined the lowest. All structures are closed shells, so no path by way of radicals, or of the solid's own electrons and holes, was searched.", "structures_and_vibrations": "B3LYP-D4 in PySCF, in a C-PCM continuum of water with SMD's radii (but at least 2 Å for metals), then converged the lowest candidates, followed each saddle downhill to both its ends by relaxations in short steps, and gave the vibrations, by differences of its forces. Its basis is def2-SVP on H to F, and def2-TZVP on heavier atoms without the main groups' f functions, with diffuse functions on N, chalcogens and halogens. Every structure, vibration and energy here is from DFT or beyond. ", "energies": "Final energies are single points by PySCF, in the def2-TZVPD basis with density fitting, in SMD's continuum of water at 25 °C, with SMD18's radii for Br and I and at least 2 Å for each metal. Elements past Kr have def2's scalar-relativistic core potentials, and there is no other relativity, no spin–orbit coupling and no counterpoise correction. The second continuum is C-PCM, with 1.2 times the van der Waals radii (1.32 Å for H, and at least 2.4 Å for metals) and no surface tensions. The values in a vacuum are on the same structures. There most ions with two or more negative charges don't bind their last electrons, which only the basis holds in. CCSD(T) is a composite estimate of its basis limit in a vacuum, with ωB97M-V's solvation energy added: Hartree–Fock in quadruple zeta, MP2's correlation extrapolated from triple and quadruple zeta (both by PySCF), and Psi4's DLPNO-CCSD(T) less its local MP2 in triple zeta, with its normal cut-offs, but for a tight one on pairs and looser ones on triples. The bases are jun-cc-pV(n+d)Z for H, B to F and Al to Cl, cc-pwCVnZ for the d block, and aug-cc-pwCVnZ less its highest diffuse shell for the heavier p block, with core potentials from Cu on. The d block's outer cores and the heavier p block's d shells are correlated, and other cores are frozen. On 14 small reactions of ours, the local approximation was 0.014 eV (0.6% of their mean size) from canonical CCSD(T) on average, and at most 0.04 eV (3%), and bound every complex a little too weakly.", "charges_and_bond_orders": "Charges, Wiberg's bond orders (both in intrinsic atomic orbitals) and frontier levels are ωB97M-V's in SMD. Atoms are numbered by their lines in that point's own structure, and angles are in degrees.", "free_energies": "A free energy adds to each method's energy the zero-point and thermal terms of a rigid rotor and harmonic oscillator, with Grimme's free-rotor entropy for soft modes, at 1 mol/L. Each state is the lowest arrangement that was found for it, with no symmetry number or entropy of conformers, so values are for one bond. Changes of conformer and of hydrogen bonds, the moves of protons away from an intermediate's centre or within the reactants' and products' complexes, and a metal's uptake of water are all taken to be fast.", "barriers_and_rates": "The barrier is the largest rise in free energy along the path, from the separate reactants, their complex, or any intermediate that is reached before that rise's top. B3LYP-D4, with estimated thermal terms, judges which minima off the path are so reached. But where such a minimum seemed deep enough to raise the barrier, and its way in lay within about 30 kJ/mol of that top, ωB97M-V at 25 °C settles it for all methods. Every method's barrier is along the path that is lowest by ωB97M-V, which needn't be its own lowest. Rates are Eyring's, with no tunnelling or recrossing. The continuum is that of pure water at 25 °C at every temperature, which is a rough stand-in for a hot or concentrated bath, and its own entropy is counted in the energy. Bringing molecules together costs a gas's entropy here, so a barrier from the separate reactants probably grows too fast with temperature, by roughly 15 kJ/mol in 100 K, and these rates give no reliable activation energy."}, "known_errors": "These calculations missed their check against measurements, in every method. On 31 measured rates of molecules in water, ωB97M-V's barriers are 13 kJ/mol (17%) off on average, which is over a hundredfold in rate. It orders 49 of 53 clearly different pairs of molecules' rates rightly, but its differences are about as far off as the measured ones are large. Against 19 etch rates of Si, Ge and their compounds, each taken as one site's barrier, it's 27 kJ/mol (30%) off, and orders only 16 of 21 clear pairs rightly, so it doesn't predict selectivities. Its 22 activation energies are 30 kJ/mol (51%) too low on average. No molecule tested an oxidation, fluoride's attack on Si, or any bond of Si or Ge but Si–O, and nothing tested HfO₂, ZrO₂, a low-k film or any III–V compound but AlN. For bonds of Ge, ωB97M-V rightly makes SiGe slower than Si in TMAH, but with a barrier 40 kJ/mol (46%) too high. That of Ge in H₂O₂ is 57 (83%) too high, which wrongly makes it slower than Si there, though it really etches far faster. Water's own path also runs in such a bath, so a barrier above water's doesn't mean that this etchant slows the step. In our own tests, three new searches in place of the one, with an earlier and less thorough way of following them up, moved 102 barriers by 4 kJ/mol (6%) on average, 13 of them by over 10, and by at most 26. Converging and vibrating the structures again in a triple-zeta basis on every atom moved 21 smaller cases' barriers by 1.2 kJ/mol (1.4%) on average, and by at most 4. The forces leave out the grid's response. Adding it, on a finer grid, moved 34 structures' free energies by 0.3 kJ/mol on average (0.4% of a typical barrier), and by at most 3.", "separate_reactants": {"about": "The zero of every level is the cluster alone at 1 mol/L, and the etchant together with its waters at 1 mol/L, each in the continuum.", "cluster": {"centre": "Ge2", "centre's_charge": 0.71, "centre's_neighbours": [{"atoms": "Ge2–Ge3", "group": "GeH₃, which leaves", "length_ang": 2.438, "bond_order": 0.96, "charge": 0.25}, {"atoms": "Ge2–O1", "group": "OH", "length_ang": 1.837, "bond_order": 0.73, "charge": -0.9, "hydrogen_bonds_accepted": 0, "angle_from_the_leaving_atom": 110}, {"atoms": "Ge2–H5", "group": "H", "length_ang": 1.545, "bond_order": 0.93, "charge": -0.11, "angle_from_the_leaving_atom": 113}, {"atoms": "Ge2–H6", "group": "H", "length_ang": 1.539, "bond_order": 0.95, "charge": -0.1, "angle_from_the_leaving_atom": 114}], "highest_filled_eV": -9.608, "lowest_empty_eV": 1.107}, "etchant_with_its_waters": {"molecules": "NH₃ + 4 H₂O", "highest_filled_eV": -10.638, "imaginary_modes_counted_as_real_per_cm": ["34i"]}}, "mechanism": "associative: the centre takes a new group, and the bond breaks afterwards", "lowest_path_found": [{"point": "the reactants' complex", "molecules": "Ge₂H₆O + NH₃ + 4 H₂O", "free_energy_at_25_C_kJ_per_mol": {"ωB97M-V": 22.2, "PBE0-D3(BJ)": 17.2, "r²SCAN-D4": 17.4, "LC-ωPBE-D3(BJ)": 19.7, "ωB97M-V in C-PCM": 27.1}, "energy_without_thermal_terms_by_ωB97M-V_kJ_per_mol": -32.5, "centre": "Ge2", "centre's_charge": 0.68, "centre's_neighbours": [{"atoms": "Ge2–Ge3", "group": "GeH₃, which leaves", "length_ang": 2.438, "bond_order": 0.97, "charge": 0.25}, {"atoms": "Ge2–O1", "group": "OH", "length_ang": 1.835, "bond_order": 0.72, "charge": -0.83, "hydrogen_bonds_accepted": 2, "angle_from_the_leaving_atom": 108}, {"atoms": "Ge2–H10", "group": "H", "length_ang": 1.538, "bond_order": 0.95, "charge": -0.09, "angle_from_the_leaving_atom": 114}, {"atoms": "Ge2–H11", "group": "H", "length_ang": 1.544, "bond_order": 0.94, "charge": -0.1, "angle_from_the_leaving_atom": 113}], "imaginary_modes_counted_as_real_per_cm": ["27i"]}, {"point": "saddle 1", "what": "Between the two ends of its descents, Ge2–O8 forms and H25 moves from O8 to N5.", "unstable_mode_per_cm": "772i", "that_mode_mostly_changes": ["O8–H25", "N5–H25"], "free_energy_at_25_C_kJ_per_mol": {"ωB97M-V": 49.7, "PBE0-D3(BJ)": 44.7, "r²SCAN-D4": 38.7, "LC-ωPBE-D3(BJ)": 45.8, "ωB97M-V in C-PCM": 48.0}, "energy_without_thermal_terms_by_ωB97M-V_kJ_per_mol": 3.0, "note": "By ωB97M-V, with the thermal terms, it lies under a neighbouring minimum, and so is no barrier from that side.", "centre": "Ge2", "centre's_charge": 0.67, "centre's_neighbours": [{"atoms": "Ge2–Ge3", "group": "GeH₃, which leaves", "length_ang": 2.431, "bond_order": 0.97, "charge": 0.24}, {"atoms": "Ge2–O1", "group": "OH", "length_ang": 1.926, "bond_order": 0.57, "charge": -0.89, "hydrogen_bonds_accepted": 1, "angle_from_the_leaving_atom": 101}, {"atoms": "Ge2–O8", "group": "OH", "length_ang": 2.406, "bond_order": 0.22, "charge": -0.83, "hydrogen_bonds_accepted": 2, "angle_from_the_leaving_atom": 84}, {"atoms": "Ge2–H10", "group": "H", "length_ang": 1.532, "bond_order": 0.94, "charge": -0.1, "angle_from_the_leaving_atom": 121}, {"atoms": "Ge2–H11", "group": "H", "length_ang": 1.538, "bond_order": 0.94, "charge": -0.1, "angle_from_the_leaving_atom": 117}], "other_changing_bonds": [{"atoms": "N5–H25", "length_ang": 1.226, "bond_order": 0.5}, {"atoms": "O8–H25", "length_ang": 1.287, "bond_order": 0.37}]}, {"point": "intermediate 1", "what": "an adduct", "molecules": "Ge₂H₇O₂⁻ + NH₄⁺ + 3 H₂O", "free_energy_at_25_C_kJ_per_mol": {"ωB97M-V": 57.1, "PBE0-D3(BJ)": 53.1, "r²SCAN-D4": 47.1, "LC-ωPBE-D3(BJ)": 54.5, "ωB97M-V in C-PCM": 55.6}, "energy_without_thermal_terms_by_ωB97M-V_kJ_per_mol": -1.9, "centre": "Ge2", "centre's_charge": 0.68, "centre's_neighbours": [{"atoms": "Ge2–Ge3", "group": "GeH₃, which leaves", "length_ang": 2.438, "bond_order": 0.96, "charge": 0.22}, {"atoms": "Ge2–O1", "group": "OH", "length_ang": 2.003, "bond_order": 0.48, "charge": -0.92, "hydrogen_bonds_accepted": 1, "angle_from_the_leaving_atom": 96}, {"atoms": "Ge2–O8", "group": "OH", "length_ang": 2.14, "bond_order": 0.36, "charge": -0.87, "hydrogen_bonds_accepted": 2, "angle_from_the_leaving_atom": 88}, {"atoms": "Ge2–H10", "group": "H", "length_ang": 1.536, "bond_order": 0.93, "charge": -0.12, "angle_from_the_leaving_atom": 122}, {"atoms": "Ge2–H11", "group": "H", "length_ang": 1.542, "bond_order": 0.93, "charge": -0.11, "angle_from_the_leaving_atom": 119}], "imaginary_modes_counted_as_real_per_cm": ["22i"]}, {"point": "saddle 2", "what": "Between the two ends of its descents, Ge2–Ge3 breaks.", "unstable_mode_per_cm": "60i", "that_mode_mostly_changes": ["Ge2–Ge3"], "free_energy_at_25_C_kJ_per_mol": {"ωB97M-V": 103.2, "PBE0-D3(BJ)": 100.9, "r²SCAN-D4": 98.5, "LC-ωPBE-D3(BJ)": 118.0, "ωB97M-V in C-PCM": 101.8}, "energy_without_thermal_terms_by_ωB97M-V_kJ_per_mol": 39.1, "centre": "Ge2", "centre's_charge": 1.09, "centre's_neighbours": [{"atoms": "Ge2–Ge3", "group": "GeH₃, which leaves", "length_ang": 3.208, "bond_order": 0.24, "charge": -0.34}, {"atoms": "Ge2–O1", "group": "OH", "length_ang": 1.832, "bond_order": 0.69, "charge": -0.85, "hydrogen_bonds_accepted": 1, "angle_from_the_leaving_atom": 81}, {"atoms": "Ge2–O4", "group": "OH", "length_ang": 1.853, "bond_order": 0.67, "charge": -0.87, "hydrogen_bonds_accepted": 1, "angle_from_the_leaving_atom": 168}, {"atoms": "Ge2–H10", "group": "H", "length_ang": 1.528, "bond_order": 0.91, "charge": -0.1, "angle_from_the_leaving_atom": 86}, {"atoms": "Ge2–H11", "group": "H", "length_ang": 1.526, "bond_order": 0.9, "charge": -0.1, "angle_from_the_leaving_atom": 73}]}, {"point": "intermediate 2", "what": "an intermediate with the bond broken and a new group on the centre", "molecules": "GeH₄O₂ + GeH₃⁻ + NH₄⁺ + 3 H₂O", "free_energy_at_25_C_kJ_per_mol": {"ωB97M-V": 89.9, "PBE0-D3(BJ)": 85.8, "r²SCAN-D4": 81.7, "LC-ωPBE-D3(BJ)": 103.2, "ωB97M-V in C-PCM": 87.9}, "energy_without_thermal_terms_by_ωB97M-V_kJ_per_mol": 27.6, "centre": "Ge2", "centre's_charge": 1.16, "centre's_neighbours": [{"atoms": "Ge2–Ge3", "group": "GeH₃, which leaves", "length_ang": 4.353, "bond_order": 0, "charge": -0.39}, {"atoms": "Ge2–O1", "group": "OH", "length_ang": 1.809, "bond_order": 0.75, "charge": -0.85, "hydrogen_bonds_accepted": 1, "angle_from_the_leaving_atom": 46}, {"atoms": "Ge2–O7", "group": "OH", "length_ang": 1.809, "bond_order": 0.75, "charge": -0.87, "hydrogen_bonds_accepted": 1, "angle_from_the_leaving_atom": 91}, {"atoms": "Ge2–H10", "group": "H", "length_ang": 1.529, "bond_order": 0.92, "charge": -0.1, "angle_from_the_leaving_atom": 74}, {"atoms": "Ge2–H11", "group": "H", "length_ang": 1.53, "bond_order": 0.92, "charge": -0.1, "angle_from_the_leaving_atom": 150}], "imaginary_modes_counted_as_real_per_cm": ["56i"]}, {"point": "saddle 3", "what": "Between the two ends of its descents, H9 moves from O1 to Ge3.", "unstable_mode_per_cm": "1374i", "that_mode_mostly_changes": ["O1–H9", "Ge3–H9"], "free_energy_at_25_C_kJ_per_mol": {"ωB97M-V": 116.9, "PBE0-D3(BJ)": 107.2, "r²SCAN-D4": 92.4, "LC-ωPBE-D3(BJ)": 119.8, "ωB97M-V in C-PCM": 114.6}, "energy_without_thermal_terms_by_ωB97M-V_kJ_per_mol": 66.1, "centre": "Ge2", "centre's_charge": 1.13, "centre's_neighbours": [{"atoms": "Ge2–Ge3", "group": "GeH₄, which leaves", "length_ang": 4.162, "bond_order": 0, "charge": -0.09}, {"atoms": "Ge2–O1", "group": "O", "length_ang": 1.782, "bond_order": 0.83, "charge": -0.93, "hydrogen_bonds_accepted": 3, "angle_from_the_leaving_atom": 43}, {"atoms": "Ge2–O7", "group": "OH", "length_ang": 1.825, "bond_order": 0.72, "charge": -0.87, "hydrogen_bonds_accepted": 1, "angle_from_the_leaving_atom": 119}, {"atoms": "Ge2–H10", "group": "H", "length_ang": 1.534, "bond_order": 0.92, "charge": -0.11, "angle_from_the_leaving_atom": 69}, {"atoms": "Ge2–H11", "group": "H", "length_ang": 1.538, "bond_order": 0.9, "charge": -0.12, "angle_from_the_leaving_atom": 131}], "other_changing_bonds": [{"atoms": "O1–H9", "length_ang": 1.289, "bond_order": 0.35}, {"atoms": "Ge3–H9", "length_ang": 1.805, "bond_order": 0.59}]}, {"point": "the products' complex", "molecules": "GeH₄O₂ + GeH₄ + NH₃ + 3 H₂O", "free_energy_at_25_C_kJ_per_mol": {"ωB97M-V": 14.8, "PBE0-D3(BJ)": 22.5, "r²SCAN-D4": 12.9, "LC-ωPBE-D3(BJ)": 14.5, "ωB97M-V in C-PCM": 15.0}, "energy_without_thermal_terms_by_ωB97M-V_kJ_per_mol": -31.1, "centre": "Ge2", "centre's_charge": 1.17, "centre's_neighbours": [{"atoms": "Ge2–Ge3", "group": "GeH₄, which leaves", "length_ang": 5.112, "bond_order": 0, "charge": 0.38}, {"atoms": "Ge2–O1", "group": "OH", "length_ang": 1.801, "bond_order": 0.77, "charge": -0.92, "hydrogen_bonds_accepted": 0}, {"atoms": "Ge2–O8", "group": "OH", "length_ang": 1.802, "bond_order": 0.76, "charge": -0.88, "hydrogen_bonds_accepted": 1}, {"atoms": "Ge2–H10", "group": "H", "length_ang": 1.532, "bond_order": 0.92, "charge": -0.11}, {"atoms": "Ge2–H11", "group": "H", "length_ang": 1.533, "bond_order": 0.91, "charge": -0.12}], "imaginary_modes_counted_as_real_per_cm": ["18i"]}], "barrier": {"at_25_C_kJ_per_mol": {"ωB97M-V": 116.9, "PBE0-D3(BJ)": 107.2, "r²SCAN-D4": 98.5, "LC-ωPBE-D3(BJ)": 119.8, "ωB97M-V in C-PCM": 114.6}, "range_over_the_methods_kJ_per_mol": 21.3, "that_range_as_percent_of_ωB97M-V's_barrier": 18, "by_ωB97M-V_it_runs": "from the separate reactants to saddle 3", "its_parts_by_ωB97M-V_kJ_per_mol": {"energy_in_a_vacuum": 65.9, "the_continuum": 0.2, "zero_point_energy": -3.0, "thermal_enthalpy": -2.1, "minus_T_times_entropy": 56.0}, "the_same_rise_by_the_structures'_B3LYP-D4_kJ_per_mol": 113.3}, "rates": [{"celsius": 25, "barrier_by_ωB97M-V_kJ_per_mol": 116.9, "log10_of_the_rate_per_second_with_1_mol_per_L_of_etchant": {"ωB97M-V": -7.7, "PBE0-D3(BJ)": -6.0, "r²SCAN-D4": -4.5, "LC-ωPBE-D3(BJ)": -8.2, "ωB97M-V in C-PCM": -7.3}, "log10_of_the_dilute_rate_constant_from_the_separate_reactants_by_ωB97M-V_L_per_mol_s": -7.7}, {"celsius": 80, "barrier_by_ωB97M-V_kJ_per_mol": 127.7, "log10_of_the_rate_per_second_with_1_mol_per_L_of_etchant": {"ωB97M-V": -6.0, "PBE0-D3(BJ)": -4.6, "r²SCAN-D4": -3.3, "LC-ωPBE-D3(BJ)": -6.4, "ωB97M-V in C-PCM": -5.7}}], "another_path": {"mechanism": "direct: no adduct of the new group was found to lie on the path", "points": ["the reactants' complex", {"point": "saddle 4", "what": "Between the two ends of its descents, Ge2–O4 forms, Ge2–Ge3 breaks and H24 moves from O4 to N5.", "unstable_mode_per_cm": "34i", "that_mode_mostly_changes": ["Ge2–Ge3"], "free_energy_at_25_C_kJ_per_mol": {"ωB97M-V": 108.1, "PBE0-D3(BJ)": 107.3, "r²SCAN-D4": 102.2, "LC-ωPBE-D3(BJ)": 122.7, "ωB97M-V in C-PCM": 106.6}, "energy_without_thermal_terms_by_ωB97M-V_kJ_per_mol": 46.0, "centre": "Ge2", "centre's_charge": 1.14, "centre's_neighbours": [{"atoms": "Ge2–Ge3", "group": "GeH₃, which leaves", "length_ang": 3.477, "bond_order": 0.14, "charge": -0.39}, {"atoms": "Ge2–O1", "group": "OH", "length_ang": 1.814, "bond_order": 0.72, "charge": -0.85, "hydrogen_bonds_accepted": 1, "angle_from_the_leaving_atom": 73}, {"atoms": "Ge2–O4", "group": "OH", "length_ang": 1.845, "bond_order": 0.67, "charge": -0.82, "hydrogen_bonds_accepted": 2, "angle_from_the_leaving_atom": 168}, {"atoms": "Ge2–H10", "group": "H", "length_ang": 1.529, "bond_order": 0.91, "charge": -0.1, "angle_from_the_leaving_atom": 79}, {"atoms": "Ge2–H11", "group": "H", "length_ang": 1.53, "bond_order": 0.9, "charge": -0.11, "angle_from_the_leaving_atom": 78}]}, "intermediate 2", "saddle 3", "the products' complex"], "barrier_at_25_C_kJ_per_mol": {"ωB97M-V": 116.9, "PBE0-D3(BJ)": 107.3, "r²SCAN-D4": 102.2, "LC-ωPBE-D3(BJ)": 122.7, "ωB97M-V in C-PCM": 114.6}}, "other_minima": [{"point": "intermediate 3", "what": "an adduct", "molecules": "Ge₂H₉NO + 4 H₂O", "free_energy_at_25_C_kJ_per_mol": {"ωB97M-V": 36.0, "PBE0-D3(BJ)": 36.1, "r²SCAN-D4": 36.3, "LC-ωPBE-D3(BJ)": 36.9, "ωB97M-V in C-PCM": 39.4}, "energy_without_thermal_terms_by_ωB97M-V_kJ_per_mol": -25.3, "centre": "Ge2", "centre's_charge": 0.66, "centre's_neighbours": [{"atoms": "Ge2–Ge3", "group": "GeH₃, which leaves", "length_ang": 2.431, "bond_order": 0.97, "charge": 0.24}, {"atoms": "Ge2–O1", "group": "OH", "length_ang": 1.924, "bond_order": 0.57, "charge": -0.88, "hydrogen_bonds_accepted": 1, "angle_from_the_leaving_atom": 102}, {"atoms": "Ge2–N5", "group": "NH₃", "length_ang": 2.52, "bond_order": 0.23, "charge": -0.8, "hydrogen_bonds_accepted": 0, "angle_from_the_leaving_atom": 83}, {"atoms": "Ge2–H10", "group": "H", "length_ang": 1.534, "bond_order": 0.94, "charge": -0.1, "angle_from_the_leaving_atom": 119}, {"atoms": "Ge2–H11", "group": "H", "length_ang": 1.538, "bond_order": 0.94, "charge": -0.1, "angle_from_the_leaving_atom": 118}]}], "net_reaction": {"about": "That bond's reaction with the neutral reagent, between separate molecules in the continuum with no explicit water, each at 1 mol/L but for water, which is pure. Against eight measured equilibria, ωB97M-V's net reactions are 28 kJ/mol (109%) too favourable for the four in which HF replaces a borate's OH, and 6 (47%) off on average for the rest.", "smiles": "O + [OH][GeH2][GeH3] >> [GeH4] + [OH][GeH2][OH]", "free_energy_at_25_C_kJ_per_mol": {"ωB97M-V": -19.7, "PBE0-D3(BJ)": -7.9, "r²SCAN-D4": -18.2, "LC-ωPBE-D3(BJ)": -16.3, "CCSD(T)": -14.8, "ωB97M-V in C-PCM": -21.2}, "energy_without_thermal_terms_by_ωB97M-V_kJ_per_mol": -4.1}, "other_saddles_or_held_points": {"about": "These are the structures' own B3LYP-D4 energies, with no thermal terms, above the reactants' complex. None is on the paths above.", "list": [{"between": ["the reactants' complex", "intermediate 3"], "is_a_saddle": true, "energy_kJ_per_mol": 24.9, "changing_bonds_ang": ["Ge–N 2.83"]}]}, "starts_in_the_search": 9512, "series": ["Ge–GeH₃, with H or OH on the centre, in which what changes is the number of OH groups on the centre", "MH₂(OH)–M′H₃, in which what changes is the elements M and M′", "GeH₂(OH)–GeH₃ with each etchant"], "structures_ang": {"the separate cluster": ["O 1.021 1.671 0.957", "Ge -0.526 0.808 0.470", "Ge 0.019 -1.160 -0.861", "H 1.632 1.067 1.407", "H -1.287 0.465 1.771", "H -1.271 1.908 -0.305", "H 0.928 -2.103 -0.048", "H -1.270 -1.915 -1.242", "H 0.755 -0.741 -2.148"], "the reactants' complex": ["O 0.654 0.610 0.239", "Ge 1.043 -1.168 0.478", "Ge -0.817 -2.194 1.675", "O -1.993 0.901 -0.210", "N 1.251 2.092 2.409", "O -2.064 -1.170 -2.007", "O -0.007 -0.317 -3.725", "O 1.312 1.626 -2.168", "H 0.888 1.165 1.062", "H 1.242 -1.695 -0.953", "H 2.370 -1.215 1.265", "H -1.948 -2.589 0.707", "H -0.344 -3.458 2.422", "H -1.371 -1.187 2.703", "H -2.445 0.668 0.615", "H -1.024 0.836 0.002", "H 0.980 3.071 2.287", "H 2.250 2.090 2.631", "H 0.765 1.755 3.244", "H -1.805 -1.951 -1.495", "H -2.096 -0.441 -1.338", "H 0.472 0.362 -3.200", "H -0.715 -0.640 -3.124", "H 1.127 1.281 -1.255", "H 2.275 1.571 -2.266"], "saddle 1": ["O 1.732 -1.865 1.262", "Ge 1.342 -0.474 -0.012", "Ge 0.881 1.385 1.486", "O -0.577 -1.898 2.644", "N -1.865 1.127 -1.215", "O -2.486 -0.781 0.984", "O 1.222 -0.307 -3.913", "O 0.597 1.057 -1.712", "H 2.477 -1.622 1.832", "H 0.200 -1.260 -0.664", "H 2.668 -0.445 -0.791", "H -0.622 1.722 1.518", "H 1.640 2.648 1.024", "H 1.329 1.054 2.928", "H -0.461 -1.314 3.409", "H 0.315 -1.911 2.194", "H -2.415 0.869 -2.039", "H -2.177 2.051 -0.907", "H -2.067 0.450 -0.460", "H -1.787 -1.180 1.559", "H -3.002 -1.536 0.663", "H 1.002 0.222 -3.091", "H 1.728 -1.065 -3.585", "H 0.992 1.939 -1.643", "H -0.665 1.136 -1.471"], "intermediate 1": ["O 1.759 -1.776 1.302", "Ge 1.394 -0.358 -0.065", "Ge 0.880 1.399 1.544", "O -0.577 -1.827 2.548", "N -1.853 1.092 -1.182", "O -2.475 -0.811 0.847", "O 0.974 -0.316 -3.934", "O 0.774 0.975 -1.621", "H 2.464 -1.500 1.907", "H 0.314 -1.274 -0.661", "H 2.807 -0.406 -0.681", "H -0.636 1.690 1.588", "H 1.581 2.720 1.149", "H 1.329 1.038 2.979", "H -0.506 -1.227 3.305", "H 0.338 -1.823 2.127", "H -2.371 0.856 -2.034", "H -2.160 2.013 -0.856", "H -2.060 0.382 -0.443", "H -1.767 -1.173 1.441", "H -2.922 -1.591 0.488", "H 0.922 0.180 -3.064", "H 1.327 -1.186 -3.697", "H 1.258 1.814 -1.599", "H -0.792 1.109 -1.387"], "saddle 2": ["O -1.745 -0.644 0.948", "Ge -1.601 -0.591 -0.878", "Ge -0.059 -3.350 -0.333", "O -2.153 1.167 -1.072", "N -0.039 2.710 -0.059", "O 0.149 0.889 2.139", "O 2.150 1.421 -1.344", "O 2.211 -0.346 0.749", "H -1.514 -1.552 1.217", "H -2.663 -1.439 -1.577", "H -0.192 -0.446 -1.447", "H 0.000 -4.790 0.357", "H 0.362 -3.858 -1.789", "H 1.434 -2.937 0.093", "H 2.205 0.723 -0.643", "H -3.054 1.317 -0.746", "H 0.785 2.380 -0.610", "H -0.906 2.293 -0.472", "H -0.090 3.733 -0.054", "H 0.080 0.873 3.105", "H -0.600 0.333 1.798", "H 0.055 2.339 0.904", "H 1.796 0.962 -2.121", "H 1.510 0.046 1.320", "H 1.879 -1.234 0.516"], "intermediate 2": ["O 1.050 -0.218 -1.642", "Ge 0.843 -1.983 -1.306", "Ge -1.826 1.197 -2.614", "O 0.600 1.120 2.204", "N -1.688 0.021 0.942", "O 2.191 1.530 0.078", "O -0.076 -2.164 0.241", "O 1.314 -1.526 2.498", "H 0.207 0.205 -1.986", "H -0.052 -2.611 -2.375", "H 2.261 -2.528 -1.128", "H -2.092 2.656 -3.212", "H -2.793 1.425 -1.346", "H -2.958 0.486 -3.492", "H 0.691 1.801 2.887", "H 1.199 1.388 1.456", "H -2.040 0.556 0.132", "H -0.974 0.578 1.459", "H -2.470 -0.211 1.563", "H 1.788 0.896 -0.573", "H 2.142 2.398 -0.351", "H -1.217 -0.854 0.608", "H 0.495 -2.009 1.038", "H 1.128 -0.556 2.496", "H 2.278 -1.598 2.424"], "saddle 3": ["O -0.489 1.105 -0.194", "Ge 0.286 0.865 -1.780", "Ge -3.520 0.493 -0.140", "O 0.388 -2.846 -0.746", "N -0.213 -1.126 1.416", "O 1.334 1.986 1.561", "O 1.463 -0.521 -1.623", "O 3.047 0.081 0.555", "H -1.759 0.886 -0.192", "H -0.727 0.390 -2.831", "H 1.093 2.118 -2.161", "H -4.506 1.365 -1.002", "H -4.240 0.555 1.259", "H -3.941 -0.951 -0.606", "H 0.816 -2.049 -1.157", "H 1.099 -3.496 -0.648", "H 0.559 -1.028 2.084", "H -1.081 -1.311 1.928", "H -0.010 -1.909 0.755", "H 0.604 1.767 0.916", "H 1.582 2.902 1.368", "H -0.310 -0.242 0.843", "H 2.109 -0.329 -0.898", "H 3.904 0.480 0.345", "H 2.510 0.814 0.950"], "the products' complex": ["O 2.507 -0.072 0.418", "Ge 2.221 0.221 -1.335", "Ge -1.704 0.595 1.918", "O -1.156 -2.749 0.339", "N -0.082 3.122 -0.402", "O -1.434 -1.067 -1.777", "O 1.352 -2.378 1.342", "O 0.516 0.755 -1.570", "H -2.302 0.809 0.519", "H 3.180 1.359 -1.702", "H 2.339 -1.083 -2.131", "H -2.077 1.786 2.820", "H -2.277 -0.699 2.526", "H -0.176 0.485 1.820", "H -1.801 -2.453 1.000", "H -1.279 -2.135 -0.432", "H 0.302 3.170 0.545", "H -1.093 3.245 -0.313", "H 1.857 -3.162 1.081", "H -1.278 -1.522 -2.618", "H -0.712 -0.383 -1.713", "H 2.082 -0.910 0.731", "H 0.442 -2.523 0.974", "H 0.272 3.939 -0.905", "H 0.302 1.649 -1.135"], "saddle 4": ["O -0.064 1.022 -0.298", "Ge -1.593 0.117 -0.665", "Ge -1.676 3.022 -2.574", "O -1.215 -1.293 0.463", "N 0.264 -0.586 2.751", "O 2.942 -0.466 1.936", "O 2.227 -0.486 -0.679", "O 0.828 -2.887 -0.471", "H -0.126 1.829 -0.857", "H -2.852 0.794 -0.121", "H -1.623 -0.449 -2.086", "H -3.055 2.601 -3.270", "H -0.964 3.449 -3.942", "H -2.162 4.503 -2.207", "H 0.552 -3.297 -1.305", "H -2.008 -1.801 0.700", "H 1.281 -0.517 2.491", "H -0.062 0.323 3.097", "H 0.144 -1.285 3.491", "H 2.774 -0.438 0.955", "H 3.387 0.370 2.143", "H 1.825 -1.385 -0.704", "H 1.443 0.108 -0.608", "H -0.302 -0.859 1.913", "H 0.035 -2.390 -0.156"], "intermediate 3": ["O 1.417 1.275 -1.651", "Ge 1.625 -0.532 -1.022", "Ge -0.665 -1.348 -1.070", "O -0.095 0.858 2.178", "N 2.094 -2.819 -0.075", "O 0.007 2.651 0.103", "O -2.793 2.403 0.036", "O -2.746 0.204 1.844", "H 0.548 2.181 -0.602", "H 2.249 -0.124 0.319", "H 2.601 -1.050 -2.092", "H -0.786 -2.510 -2.079", "H -1.082 -1.882 0.315", "H -1.647 -0.235 -1.487", "H 1.010 1.296 -2.531", "H 0.514 0.145 1.931", "H 3.101 -2.909 0.080", "H 1.820 -3.590 -0.690", "H 1.639 -2.981 0.826", "H 0.002 1.528 1.456", "H 0.443 3.502 0.256", "H -1.823 2.552 -0.005", "H -2.880 1.636 0.642", "H -2.774 -0.608 1.315", "H -1.781 0.359 2.001"]}, "run_times": ["search by a learned potential (OrbMol-v2) plus a model of solvation (25 atoms): 676 s on 32 vCPUs (AMD EPYC).", "convergence of saddles, with the descents to their ends, by B3LYP-D4 in C-PCM water, in PySCF, 6 runs (25 atoms): 76 to 888 s each on 8 vCPUs (AMD EPYC).", "relaxation of the lowest candidates by B3LYP-D4 in C-PCM water, in PySCF, 5 runs (25 atoms): 354 to 473 s each on 8 vCPUs (AMD EPYC).", "vibrations by B3LYP-D4 in C-PCM water, in PySCF, 9 runs (25 atoms): 608 to 1,073 s each on 16 vCPUs (AMD EPYC, Intel Xeon).", "search by a learned potential (OrbMol-v2) plus a model of solvation, 4 runs (3 to 9 atoms): 10 to 135 s each on 4 vCPUs (AMD EPYC).", "relaxation of the lowest candidates by B3LYP-D4 in C-PCM water, in PySCF, 5 runs (3 to 16 atoms): 17 to 155 s each on 4 vCPUs (AMD EPYC).", "vibrations by B3LYP-D4 in C-PCM water, in PySCF, 5 runs (3 to 16 atoms): 7 to 267 s each on 4 vCPUs (AMD EPYC).", "search by a learned potential (OrbMol-v2) plus a model of solvation (16 atoms): 433 s on 16 vCPUs (AMD EPYC).", "def2-TZVPD single points in PySCF, in four functionals in SMD water, and in ωB97M-V also in C-PCM and a vacuum, 14 runs (3 to 25 atoms): 18 to 849 s each on 4 vCPUs (AMD EPYC)."]}